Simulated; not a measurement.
{"formula": "Ga2Se3", "space_group": "Cc", "property": "relaxed structure and ground state", "method": {"name": "AM05", "program": "VASP 6.6.1", "in_general": "The crystal is relaxed with density functional theory in VASP, a plane-wave PAW code, using AM05, a GGA functional, with spin. DFT starts from a learned potential's guess (PET-MAD or PET-OMat) where that lies near the starting structure, and from the starting structure too where the guess goes far. A few collinear magnetic orders are tried wherever a moment survives, and the relaxation keeps the starting symmetry unless such an order lowers it. All this is at 0 K, for perfectly ordered crystals, without zero-point energy, spin–orbit coupling, a Hubbard U or long-range dispersion forces. VASP gives the energies, forces and stresses, and our own optimiser moves the atoms and the cell, with the stress corrected for the finite cutoff."}, "values": {"volume_Å3_per_atom": 25.1, "density_g_per_cm3": 4.98, "formation_energy_eV_per_atom": -0.573, "band_gap_eV": 1.14, "least_direct_gap_eV": 1.14, "magnetic_order": "none"}, "structure": {"cell": {"a": 6.72, "b": 11.804, "c": 6.678, "beta": 108.6}, "sites": [["Ga", "4a", 0, 0.0859, 0], ["Ga", "4a", 0.0323, 0.2505, 0.5038], ["Se", "4a", 0.1331, 0.4136, 0.3582], ["Se", "4a", 0.1444, 0.2588, 0.8911], ["Se", "4a", 0.1645, 0.0773, 0.3856]], "relaxed_in": "AM05", "starting_structure": "a measured one from the Crystallography Open Database", "before_relaxation": {"space_group": "Cc", "cell": {"a": 6.66, "b": 11.65, "c": 6.66, "beta": 108.12}, "sites": [["Ga", "4a", 0, 0.0798, 0], ["Ga", "4a", 0.0301, 0.2568, 0.5033], ["Se", "4a", 0.1312, 0.4207, 0.3632], ["Se", "4a", 0.1411, 0.2572, 0.8927], ["Se", "4a", 0.1678, 0.0818, 0.3884]]}}, "measured": ["Measured at an unlisted temperature: a = 6.660 Å, b = 11.650 Å, c = 6.660 Å and β = 108.12° (Acta Crystallographica C 39, 968, 1983; COD 2020137). The relaxed volume is 2.2% larger. In the measured cell, the relaxed fractional coordinates put every atom within 0.09 Å of its measured place."], "notes_on_the_results": {"notes": ["Relaxed Ga₂Se₃: space group Cc, 10 atoms in the primitive cell, 25.10 Å³ per atom, 4.98 g/cm³", "Neighbours: Ga1 has 4 Se (1 at 2.34, 2 at 2.46 and 1 at 2.47 Å) [GaSe₄ tetrahedron, angles 101 to 119°]. Ga2 has 4 Se at 2.35 to 2.47 Å [GaSe₄ tetrahedron, angles 105 to 112°]. Se1 has 2 Ga at 2.34 and 2.35 Å (104° apart). Se2 has 3 Ga (1 at 2.45 and 2 at 2.47 Å). Se3 has 3 Ga at 2.46 Å. The shortest Ga–Ga distance is 3.70 Å.", "Formation energy: −0.573 eV per atom, from α-Ga (space group Cmce) and trigonal Se (space group P3_121).", "Magnetism: no moments survive from a start with parallel spins.", "Band gap (AM05): 1.14 eV, direct, at Γ."]}, "run_times": {"this_calculation": ["VASP, AM05 single point, 2 runs (10 atoms): 26 s (3×3×3 k-mesh, spin-polarised, light settings) and 38 s (100 k-points) on 16 vCPUs.", "The learned potential PET-OMat, finite-difference Hessian to precondition DFT's relaxation (10 atoms): 8 s on 4 vCPUs (AMD EPYC).", "VASP, AM05 relaxation (10 atoms, 3×3×3 k-mesh, 3 steps): 63 s on 16 vCPUs (AMD EPYC).", "VASP, AM05 single point with band energies (10 atoms, 36 k-points, bands at 73 k-points): 52 s on 16 vCPUs (Intel Xeon).", "Together these used 48 vCPU-minutes."]}}